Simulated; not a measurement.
{"formula": "La4CuTe3", "space_group": "P2/c", "property": "Bader charges", "method": {"name": "r²SCAN+rVV10, with Bader's analysis of the density", "program": "our DFT code", "known_error": "In our tests on over 100 crystals, our DFT code's and VASP's mean charges of an element differed by 0.01 e in the median, and by about 0.3 e at most, in perchlorates, where our DFT code's match a calculation with all the electrons."}, "notes": ["Sites are numbered by element in the order of the structure's list, and are given only where an element's atoms differ by 0.05 e or more.", "A Bader charge is not an oxidation state: in a salt it's usually smaller, and in an alloy it also counts how the atoms share the space.", "Our own script averages the atoms' charges, and gives any maximum of the density on a bond between two like atoms of a non-metal or metalloid to those atoms.", "Electrons between the atoms, as in an electride, count as an atom's unless the density has a maximum there.", "The values leave out spin–orbit coupling."], "caution": "The crystal's structure or ground state is in some doubt; see the notes after the results.", "structure": {"cell": {"a": 7.876, "b": 9.048, "c": 7.724, "beta": 109.13}, "sites": [["La", "4g", 0.2261, 0.114, 0.0067], ["La", "4g", 0.2412, 0.3667, 0.4911], ["Cu", "2e", 0, 0.1287, 0.25], ["Te", "2e", 0, 0.6258, 0.25], ["Te", "2f", 0.5, 0.3762, 0.25], ["Te", "2f", 0.5, 0.8737, 0.25]], "relaxed_in": "r²SCAN+rVV10", "starting_structure": "a calculated one from the Alexandria database"}, "values": {"mean_charges_e": {"La": 1.46, "Cu": -1.65, "Te": -1.4}, "charges_of_unlike_sites_e": {"La1": 1.43, "La2": 1.5, "Te1": -1.44, "Te2": -1.37, "Te3": -1.4}, "mean_basin_volumes_Å3": {"La": 25.1, "Cu": 33.3, "Te": 42.0}}, "ground_state": {"method": "r²SCAN+rVV10", "program": "our DFT code", "energy_above_hull_meV_per_atom": 52, "magnetic_order": "ferromagnetic", "kind_of_order_is_decided_in_this_method": false}, "notes_on_the_results": {"notes": ["The remaining notes are on the crystal's structure and ground state.", "The magnetic order is undecided, since the lowest states are too close to rank with confidence. DFT often gives a metal weak moments that the real one lacks, so this one's may not be real."]}, "run_times": {"this_property": ["Our DFT code, r²SCAN+rVV10 single point with Bader charges (16 atoms, 192 k-points, spin-polarised): 3.5 min on 16 vCPUs (Intel Xeon)."]}}